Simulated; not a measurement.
{"formula": "Sc3HfAu4", "space_group": "R-3m", "property": "relaxed structure and formation energy", "method": {"name": "r²SCAN", "program": "our DFT code", "known_error": "On alloys and other crystals with few anions or none in our tests, it missed measured formation enthalpies by 0.05 eV per atom and volumes by 1.5% on average. Its competing phases and elements may have used any of our builds. Put on one zero, their energies agreed within 0.13 meV per atom in nine of ten, but about one magnetic run in fifty ended in another state."}, "notes": ["A learned potential took the relaxation's first steps, and DFT finished it. No distortion of lower symmetry was looked for, except any that an order of spins or orbitals brings, so the crystal may be unstable against one.", "The values with spin–orbit coupling rest on a further run, with no atom moved. All the others leave it out. In our tests on six compounds, our DFT code and VASP differed by 0.01 eV per atom on average in the coupling's effect on the formation energy.", "The hull is built from a list of measured and predicted phases of these elements, in the same method. Most of those were relaxed by a learned potential and then loosely by DFT, which in a few left the potential's cell as it was.", "In our tests the cohesive energies of 22 transition metals missed by 0.4 eV per atom on average, and a compound carries its elements' errors in proportion.", "The states at the Fermi level are averaged over about 0.1 eV.", "A label such as Sc1 counts that element's sites, in the structure's order.", "The formation energy is relative to hcp Sc (ferromagnetic in r²SCAN, unlike the real metal; the moments lower that metal by about 40 meV per Sc atom), hcp Hf and fcc Au.", "Our list of phases has no other structure of this formula, so none was compared."], "values": {"formation_energy_eV_per_atom": -0.745, "energy_above_hull_meV_per_atom": 46, "cohesive_energy_eV_per_atom": 4.76, "band_gap_eV": 0.0, "states_at_fermi_level_per_eV_per_atom": 0.73, "unenhanced_sommerfeld_coefficient_mJ_per_K2_per_mol_of_atoms": 1.71, "density_g_per_cm3": 11.76, "volume_Å3_per_atom": 19.44, "magnetic_order": "none", "formation_energy_with_spin_orbit_eV_per_atom": -0.779, "band_gap_with_spin_orbit_eV": 0.0, "states_at_fermi_level_with_spin_orbit_per_eV_per_atom": 0.71, "dimensions_of_bonding": 3, "is_polar": false, "nearest_neighbours_Å": {"Hf–Au": 2.88, "Sc–Au": 2.9}, "neighbours": {"Sc1": "8 Au (6 at 2.95 and 2 at 3.02 Å) and 6 Sc at 3.35 Å", "Sc2": "8 Au at 2.90 to 2.99 Å, 3 Sc at 3.35 Å and 3 Hf at 3.42 Å", "Hf": "8 Au (2 at 2.88 and 6 at 2.91 Å) and 6 Sc at 3.42 Å", "Au1": "3 Hf at 2.91 Å, 5 Sc (1 at 2.91, 3 at 2.99 and 1 at 3.02 Å) and 6 Au (3 at 3.29 and 3 at 3.40 Å)", "Au2": "1 Hf at 2.88 Å, 7 Sc (3 at 2.90, 1 at 2.93 and 3 at 2.95 Å) and 6 Au (3 at 3.40 and 3 at 3.46 Å)"}, "lowest_mixture_of_other_formulas": [{"formula": "ScAu", "space_group": "Cmcm", "share_of_atoms": 0.75, "formation_energy_eV_per_atom": -0.86, "structure_is_by_analogy": true}, {"formula": "HfAu", "space_group": "P4/nmm", "share_of_atoms": 0.25, "formation_energy_eV_per_atom": -0.584, "structure_is_from": "the Materials Project"}], "energy_above_that_mixture_meV_per_atom": 46}, "structure": {"cell": {"a": 4.791, "c": 23.47}, "sites": [["Sc", "3a", 0, 0, 0], ["Sc", "6c", 0, 0, 0.2526], ["Hf", "3b", 0, 0, 0.5], ["Au", "6c", 0, 0, 0.1287], ["Au", "6c", 0, 0, 0.3775]], "relaxed_in": "r²SCAN", "before_relaxation": {"source": "a calculated one from the Alexandria database", "space_group": "R-3m", "cell": {"a": 4.821, "c": 23.557}, "sites": [["Sc", "3a", 0, 0, 0], ["Sc", "6c", 0, 0, 0.2518], ["Hf", "3b", 0, 0, 0.5], ["Au", "6c", 0, 0, 0.1271], ["Au", "6c", 0, 0, 0.3768]]}}, "notes_on_the_results": {"notes": ["The ScAu in the mixture lies 5 meV per atom below a measured form, which is in space group Pm-3m (COD 1510291).", "No lower state came from starting with parallel or opposed spins."]}, "run_times": {"relaxation_and_ground_state": ["The learned potential PET-MAD, first guess at the structure, which DFT may not use (8 atoms): 10 s on 4 vCPUs (AMD EPYC).", "Our DFT code, r²SCAN single point, 9 runs (8 atoms): from 11 s (242 k-points, light settings) to 23 s (784 k-points) on 4 vCPUs (AMD EPYC), summing to 2.4 min.", "Our DFT code, r²SCAN single point, 2 runs (16 atoms, 128 k-points, spin-polarised, light settings): 18 to 21 s each on 16 vCPUs (AMD EPYC).", "Our DFT code, r²SCAN relaxation (8 atoms, 256 k-points, 6 steps): 20 s on 4 vCPUs (AMD EPYC).", "Our DFT code, r²SCAN single point with band energies (8 atoms, 256 k-points, bands at 154 k-points): 25 s on 4 vCPUs (AMD EPYC).", "Our DFT code, r²SCAN single point with density of states (8 atoms, 108 k-points, 864-point k-mesh for the density of states): 16 s on 4 vCPUs (AMD EPYC).", "Our DFT code, r²SCAN+SOC single point with density of states (8 atoms, 108 k-points, 864-point k-mesh for the density of states): 16 s on 16 vCPUs (AMD EPYC).", "Together these used 29 vCPU-minutes."]}}